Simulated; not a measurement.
{"formula": "HfTiV2Ge2", "space_group": "I4mm", "property": "Bader charges", "method": {"name": "r²SCAN, with Bader's analysis of the density", "program": "our DFT code", "known_error": "In our tests on over 100 crystals, our DFT code's and VASP's mean charges of an element differed by 0.01 e in the median, and by about 0.3 e at most, in perchlorates, where our DFT code's match a calculation with all the electrons."}, "notes": ["Sites are numbered by element in the order of the structure's list, and are given only where an element's atoms differ by 0.05 e or more.", "A Bader charge is not an oxidation state: in a salt it's usually smaller, and in an alloy it also counts how the atoms share the space.", "Our own script averages the atoms' charges, and gives any maximum of the density on a bond between two like atoms of a non-metal or metalloid to those atoms.", "Electrons between the atoms, as in an electride, count as an atom's unless the density has a maximum there.", "The values leave out spin–orbit coupling."], "caution": "The crystal's structure or ground state is in some doubt; see the notes after the results.", "structure": {"cell": {"a": 3.665, "c": 14.204}, "sites": [["Hf", "2a", 0, 0, 0], ["Ti", "2a", 0, 0, 0.3533], ["V", "4b", 0, 0.5, 0.1792], ["Ge", "2a", 0, 0, 0.5467], ["Ge", "2a", 0, 0, 0.8103]], "relaxed_in": "r²SCAN", "starting_structure": "a calculated one from the Open Quantum Materials Database"}, "values": {"mean_charges_e": {"Hf": 1.38, "Ti": 1.26, "V": 0.48, "Ge": -1.79}, "charges_of_unlike_sites_e": {"Ge1": -1.83, "Ge2": -1.76}, "mean_basin_volumes_Å3": {"Hf": 14.9, "Ti": 11.6, "V": 12.5, "Ge": 21.9}}, "ground_state": {"method": "r²SCAN", "program": "our DFT code", "energy_above_hull_meV_per_atom": 17, "magnetic_order": "antiferromagnetic"}, "notes_on_the_results": {"notes": ["The remaining notes are on the crystal's structure and ground state.", "Only some starts reach its moments, and DFT often gives such a metal moments that the real one lacks, so this one's may not be real."]}, "run_times": {"this_property": ["Our DFT code, r²SCAN single point with Bader charges (12 atoms, 512 k-points, spin-polarised): 63 s on 16 vCPUs (AMD EPYC)."]}}